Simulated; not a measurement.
{"formula": "Ta2CrMn", "space_group": "Fm-3m", "property": "magnetic ground state among collinear orders", "method": {"name": "r²SCAN", "program": "dft", "known_error": "On metals of V to Ni other than oxides and halides in our tests, it told rightly whether a magnet has a net moment or is an antiferromagnet in 82 of 96, made strong magnets' net moments 14% too large on average, and gave moments to 13 of 22 that have no magnetic order. Its competing phases and elements may have used any of our builds. Put on one zero, their energies agreed within 0.13 meV per atom in nine of ten, but about one magnetic run in fifty ended in another state."}, "notes": ["The moments are spins alone, and a site's is that within a sphere whose radius is about 0.4 of its atom's shortest bond.", "The values with spin–orbit coupling rest on a further run, with no atom moved and the spins started along c. All the others leave it out.", "Moments that are too large can reverse the polarisation's sign, as they do in iron.", "r²SCAN puts the magnetic metals Cr, Fe and Co too low in energy beside many of their compounds, so one that has been made can seem unstable, most of all where that element is among its competing phases.", "In our tests r²SCAN made most magnetic metals' net moments too large, a few by over half. A weak moment can be several times too large, and even a large one may not be real."], "caution": "Some of these results are doubtful; see the notes after them.", "structure": {"cell": {"a": 6.134}, "sites": [["Ta", "8c", 0.25, 0.25, 0.25], ["Cr", "4a", 0, 0, 0], ["Mn", "4b", 0.5, 0.5, 0.5]], "relaxed_in": "r²SCAN", "starting_structure": "a calculated one from the Alexandria database"}, "values": {"magnetic_order": "ferromagnetic", "kind_of_order_is_decided_in_this_method": true, "net_moment_μB_per_formula_unit": 0.72, "magnetisation_T": 0.15, "site_moments_μB": {"Ta": -0.19, "Cr": 0.69, "Mn": 0.59}, "spin_polarisation_at_fermi_level_percent": -60, "with_spin_orbit": {"sizes_of_spin_moments_μB": {"Ta": 0.19, "Cr": 0.7, "Mn": 0.59}, "net_spin_moment_μB_per_formula_unit": 0.74}, "without_it_on_the_same_k_points": {"sizes_of_spin_moments_μB": {"Ta": 0.19, "Cr": 0.68, "Mn": 0.59}, "net_spin_moment_μB_per_formula_unit": 0.71}, "list_of_orders": [{"order": "parallel spins", "energy_meV_per_magnetic_atom": 0}, {"order": "spins opposed in 1/6 of the Cr–Mn pairs at 3.07 Å (0.5 μB on Cr and 0.4 μB on Mn)", "energy_meV_per_magnetic_atom": 14.3}, {"order": "no moments", "energy_meV_per_magnetic_atom": 19.6}]}, "ground_state": {"method": "r²SCAN", "program": "dft", "energy_above_hull_meV_per_atom": 49}, "notes_on_the_results": {"notes": ["By their coarse meshes of k-points, the list's energies can be several meV off.", "The polarisation is averaged over about 0.1 eV, and is negative since it favours the minority spin.", "This is the lowest state found from 15 collinear starts. The list's distances and energies, per Cr or Mn atom, are from rougher runs with fewer k-points, on the structure relaxed from parallel spins. With the two compared states relaxed and with the full k-points, the best other state, which has no moments, lies 17.6 meV per Cr or Mn atom higher. An order that turns over less often, as with two layers up and two down, or unevenly, as with one spin in four, lies closer to parallel spins, at +13.7 meV per Cr or Mn atom with the full k-points, but isn't counted as the best other state."]}}